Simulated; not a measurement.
{"formula": "InGeSe3", "space_group": "P-31m", "property": "surface energy and band edges", "of": {"face": "(1 0 -1 2)", "termination": "Se, with Se at 1.01 Å, InGe at 1.55 Å, Se at 2.02 Å and Se at 2.92 Å beneath it as cut"}, "method": {"name": "r²SCAN+rVV10 on a slab, with HSE06 for the band edges that are marked so", "program": "dft", "known_error": "In our tests on ten faces, ionisation energies were on average 0.4 eV off in HSE06 and 0.8 in r²SCAN, and up to 1.1 and 1.7 too low (MgO), and seven faces' affinities 0.3 and 0.4 eV off on average, and up to 0.9 and 1.2; the surface energy is untested."}, "notes": ["Layers, chains or molecules can stay where the learned potential left them, with forces under the limit, so the outer atoms' moves are unsure.", "The cut isn't flat, but goes round some atoms.", "The cut breaks 4.6 In–Se (2.80 Å) bonds per nm², for the two new faces together.", "The slab is bare and stoichiometric. A learned potential (PET-OMat) chose its cut and starting positions, from which r²SCAN+rVV10 relaxed it, with its middle held. A reconstruction may have been missed."], "caution": "The crystal's structure or ground state is in some doubt; see the notes after the results.", "values": {"surface_energy_J_per_m2": 0.35, "ionisation_energy_eV": 5.98, "electron_affinity_eV": 4.95, "ionisation_energy_hse06_eV": 6.21, "electron_affinity_hse06_eV": 4.81, "gap_at_face_eV": 1.03, "tensile_surface_stress_averaged_over_directions_N_per_m": 0.3, "outer_atoms_move_out_from_slab_middle_A": {"Se": -0.06}}, "structure": {"cell": {"a": 6.6, "c": 6.79}, "sites": [["In", "2c", "1/3", "2/3", 0], ["Ge", "2e", 0, 0, 0.174], ["Se", "6k", 0.3459, 0, 0.2621]], "relaxed_in": "r²SCAN+rVV10", "starting_structure": "a calculated one, made by putting other elements into a structure from the Materials Project or the Crystallography Open Database and relaxing it with the learned potential PET-OMat", "slab": {"atoms": 60, "thickness_A": 17.5, "surface_cell": {"a": 6.6, "b": 13.3, "gamma": 90.0}}}, "ground_state": {"method": "r²SCAN+rVV10", "program": "dft", "energy_above_hull_meV_per_atom": 0, "magnetic_order": "none"}, "notes_on_the_results": {"notes": ["The remaining notes are on the crystal's structure and ground state.", "At its size, the gap in r²SCAN+rVV10 is typically 20 to 40% too narrow, by our tests, and can be under half the real one."]}, "run_times": {"this_property": ["The learned potential PET-OMat, first guess at the structure, which DFT may not use (10 atoms): 10 s on 4 vCPUs (Intel Xeon).", "The learned potential PET-OMat, screening and relaxations of candidate slabs, 3 runs (at most 128 atoms): from 63 s (1 face) to 3.8 min (13 faces) on 16 vCPUs (AMD EPYC), summing to 6.3 min.", "r²SCAN+rVV10 relaxation in a fixed cell, 6 runs (cell with vacuum): from 8 s (20 atoms, 9 k-points, 2 steps) to 65 s (80 atoms, 3 k-points, 4 steps) on 16 vCPUs (AMD EPYC), summing to 3.6 min.", "r²SCAN+rVV10 single point, 6 runs: from 9 s (10 atoms, 4×4×4 k-mesh) to 26 s (30 atoms, 16 k-points, cell with vacuum) on 4 vCPUs (AMD EPYC), summing to 1.7 min.", "r²SCAN+rVV10 single point, 6 runs (cell with vacuum): from 11 s (40 atoms, 2 k-points) to 83 s (80 atoms, 8 k-points) on 16 vCPUs, summing to 3.9 min.", "r²SCAN+rVV10 single point with band energies, 3 runs (cell with vacuum): from 13 s (30 atoms, 16 k-points, bands at 7 k-points) to 2.1 min (80 atoms, 8 k-points, bands at 11 k-points) on 16 vCPUs (AMD EPYC), summing to 4.2 min.", "r²SCAN+rVV10 single point with band energies, 2 runs (10 atoms, bands at 1 k-point): 7 s (4×4×4 k-mesh) and 7 s (48 k-points) on 4 vCPUs (AMD EPYC).", "HSE06 single point with band energies (10 atoms, 4×4×4 k-mesh, bands at 1 k-point): 28 s on 16 vCPUs (Intel Xeon 6975P-C).", "HSE06 single point (20 atoms, 4 k-points, cell with vacuum): 42 s on 16 vCPUs (AMD EPYC).", "HSE06 single point, 2 runs (2 k-points, cell with vacuum): 6.3 min (40 atoms) and 44 min (50 atoms) on 32 vCPUs (AMD EPYC).", "Together these used 32 vCPU-hours.", "These runs were for 3 cuts of its faces together."]}}